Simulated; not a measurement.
{"formula": "KMnCl3", "space_group": "P4/mbm", "property": "lattice thermal conductivity", "of": {"temperature_K": 300}, "method": {"name": "harmonic phonons by finite displacements in r²SCAN+U", "program": "Our DFT code for the forces and phonopy 4.13 for the interpolation, with our own scripts for the force constants and sums", "known_error": "In our tests of r²SCAN, 11 of 136 crystals with a measured structure had an imaginary mode, and in 7 crystals whose lowest mode was at 20i to 73i cm⁻¹, VASP's lay within 9 cm⁻¹ of it."}, "notes": ["The remaining notes are on the crystal's structure and ground state.", "In our tests on five chlorides and bromides, the gap in r²SCAN with a U was up to 1.5 eV too narrow.", "r²SCAN+U can choose the wrong magnetic order, or give one to a crystal that really has none."], "caution": "Some of these results are doubtful; see the notes after them.", "structure": {"cell": {"a": 6.979, "c": 5.142}, "sites": [["K", "2c", 0, 0.5, 0.5], ["Mn", "2a", 0, 0, 0], ["Cl", "2b", 0, 0, 0.5], ["Cl", "4g", 0.1939, 0.6939, 0]], "relaxed_in": "r²SCAN+U (U = 1.7 eV on Mn)", "starting_structure": "a calculated one from the Materials Cloud three-dimensional crystals database, as copied in the data set Massive Atomic Diversity"}, "values": {"conductivity_W_per_m_K": null}, "ground_state": {"method": "r²SCAN+U", "program": "our DFT code", "energy_above_hull_meV_per_atom": 10, "magnetic_order": "antiferromagnetic"}, "notes_on_the_results": {"notes": ["No conductivity was calculated, since the Boltzmann equation needs every phonon to be real.", "There are imaginary modes at 1 of the 6 wavevectors that were calculated. The lowest calculated mode is 31i cm⁻¹ at Z. It has 73% of its kinetic energy on Cl and 27% on K. Cl moves furthest. So the crystal would distort at 0 K, unless zero-point motion prevents it. Heat can make such a structure stable, which harmonic phonons can't show.", "The remaining notes are on the crystal's structure and ground state.", "The crystal lies 10 meV per atom above another structure of this formula, one from the Materials Project in space group Pnma."]}, "run_times": {"this_property": ["Our DFT code, r²SCAN+U single point (20 atoms, 32 k-points, spin-polarised): 23 s on 4 vCPUs (AMD EPYC).", "Our DFT code, r²SCAN+U single point, 26 runs (spin-polarised): from 11 s (20 atoms, 32 k-points) to 29 s (40 atoms, 16 k-points) on 16 vCPUs (AMD EPYC), summing to 8.9 min.", "Our DFT code, PBEsol+U single point, 2 runs (20 atoms, spin-polarised): 13 s (36 k-points) and 26 s (96 k-points) on 4 vCPUs (AMD EPYC).", "Our DFT code, PBEsol+U relaxation (20 atoms, 36 k-points, spin-polarised, 5 steps): 10 s on 16 vCPUs (AMD EPYC).", "Our DFT code, PBEsol+U single point with band energies, 2 runs (20 atoms, 96 k-points, spin-polarised): 17 s (bands at 35 k-points) and 17 s (bands at 27 k-points) on 16 vCPUs (AMD EPYC).", "Our DFT code, PBEsol+U DFPT permittivity and Born charges with their ground state (20 atoms, 36 k-points, further k-points of its own for the field's response, spin-polarised): 31 s on 16 vCPUs (AMD EPYC).", "phonopy, phonon spectrum and thermal properties from given force constants (10 atoms): 2 s on 4 vCPUs (AMD EPYC).", "phonopy, phonon density of states from given force constants (10 atoms): 2 s on 4 vCPUs (AMD EPYC).", "Together these used 2.8 vCPU-hours."]}}